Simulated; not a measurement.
{"material": "amorphous Al₂SiO₅", "nominal_atomic_percent": {"Al": 25.0, "O": 62.5, "Si": 12.5}, "how_its_cells_were_made": "The learned potential PET-MAD-S 1.6 cooled 6 melts of about 96 atoms (starting temperature 3400 to 4400 K) at 76 to 96 K/ps, with its pressure corrected to DFT's, to 45% of their starting temperature, and then to 300 K in a few ps. VASP, in r²SCAN+rVV10 without spin, then relaxed each glass's atoms and volume at 0 K. Springs kept the hot anions from pairing. So fast a quench leaves more disorder than a real glass has, and the composition may really crystallise or unmix.", "cell": "Number 1 of 6. One cell's values scatter about the glass's.", "atoms_in_the_cell": {"Al": 24, "O": 60, "Si": 12}, "structure": {"method": "A learned potential's quench, last relaxed in r²SCAN+rVV10 by our DFT code.", "cubic_cell_side_angstrom": 10.291, "positions_angstrom": {"Al": [[1.65, 3.6, 5.64], [2.15, 0.8, 1.99], [8.5, 6.03, 4.99], [8.3, 2.6, 9.31], [8.45, 8.94, 1.33], [7.26, 9.11, 5.52], [1.04, 3.58, 9.06], [6.13, 3.79, 1.0], [1.17, 8.59, 8.2], [6.02, 4.9, 3.8], [5.51, 5.26, 6.32], [3.46, 5.83, 4.6], [7.56, 6.62, 0.09], [3.79, 1.09, 5.45], [8.36, 1.2, 5.03], [3.94, 3.04, 3.52], [8.23, 1.45, 1.75], [3.48, 8.14, 6.58], [5.94, 0.12, 3.5], [5.0, 4.99, 9.23], [5.8, 7.8, 2.66], [0.12, 6.55, 10.19], [2.19, 5.39, 1.92], [0.67, 6.43, 6.28]], "O": [[6.22, 8.71, 4.13], [9.16, 0.33, 0.67], [2.02, 5.32, 5.73], [9.5, 8.71, 2.71], [8.76, 5.4, 0.57], [3.03, 9.29, 7.98], [9.15, 7.82, 0.07], [9.53, 5.2, 6.21], [0.58, 5.23, 9.15], [7.52, 2.7, 0.67], [10.07, 2.22, 9.59], [5.61, 4.45, 7.77], [8.93, 9.73, 5.06], [9.9, 3.61, 1.99], [3.13, 6.69, 1.32], [0.52, 6.06, 1.78], [3.85, 1.38, 7.16], [7.27, 0.17, 2.33], [0.24, 10.02, 8.6], [5.11, 9.36, 1.94], [2.94, 4.61, 3.27], [5.49, 9.83, 7.72], [1.81, 7.68, 6.78], [2.79, 2.46, 4.94], [1.52, 0.43, 0.45], [4.37, 0.48, 9.85], [6.76, 0.54, 5.2], [7.88, 9.27, 7.52], [7.12, 7.66, 1.51], [0.35, 3.58, 4.49], [7.36, 6.9, 8.64], [8.8, 2.45, 6.08], [4.72, 1.36, 3.94], [7.75, 7.42, 6.04], [0.72, 3.33, 7.2], [0.89, 1.48, 2.92], [6.97, 5.16, 5.26], [2.74, 7.36, 4.08], [8.46, 5.5, 3.26], [4.68, 3.49, 0.01], [5.69, 3.59, 2.68], [6.67, 9.55, 10.02], [6.21, 5.37, 0.22], [8.75, 1.96, 3.43], [2.12, 4.14, 0.72], [1.08, 9.37, 4.6], [4.66, 4.4, 4.95], [4.38, 8.21, 10.01], [8.54, 3.9, 8.24], [3.62, 6.0, 9.06], [4.46, 6.74, 6.11], [9.99, 7.19, 4.84], [7.41, 1.33, 8.57], [1.61, 7.66, 9.71], [2.47, 2.53, 9.25], [2.81, 9.71, 2.74], [3.53, 9.53, 5.32], [5.21, 6.31, 3.27], [9.91, 7.48, 7.65], [3.35, 2.14, 1.78]], "Si": [[0.18, 0.62, 9.93], [9.38, 3.69, 6.9], [4.06, 0.24, 8.23], [9.43, 5.17, 2.01], [3.16, 7.14, 10.09], [8.3, 7.65, 7.61], [9.96, 8.73, 4.22], [3.16, 2.97, 0.34], [10.25, 2.68, 3.27], [2.55, 8.93, 4.07], [5.11, 9.49, 0.32], [6.89, 10.15, 8.5]]}}, "density": {"method": "The volume that VASP's r²SCAN+rVV10 gave after the learned potential's quench.", "known_error": "It was 4% from the measured density (root mean square) in 45 oxide glasses and dense films.", "g_per_cm3": 2.96}, "thermal_conductivity": {"method": "Calculated by the harmonic theory of Allen and Feldman, in r²SCAN+rVV10 without spin, by our plane-wave PAW DFT code. That relaxed the cell's atoms again at its volume, to 0.003 eV/Å, and found its force constants by perturbation theory, at 500 eV and Γ. They were interpolated to 4×4×4 wavevectors, with the long-ranged forces of the Born charges. A mode's diffusivity sums its couplings to the others by the heat flux, and we gave that sum's delta function a Gaussian's standard deviation of 1.6 meV, which is four spacings of the lower half of the modes. The modes have Bose–Einstein statistics, and the structure is frozen at every temperature. Anharmonicity, the long free paths of sound waves, any electrons' heat and a film's interfaces are left out.", "known_error": "It usually reads low, and it failed its check on films. For about 55 bulk oxide glasses at room temperature, it gave a median 0.8 of the measured value, and 0.65 to 1.1 for eight in ten. About a quarter of those were measured as diffusivities, which we multiplied by our own heat capacities. For 19 oxide and nitride films the median was 0.8 too, but that range was 0.5 to 1.6, and it predicted the changes between one laboratory's films no better than assuming none. In–Zn and In–Ga–Zn oxides read 0.45 to 0.75, and no oxide of Hf or Zr could be checked. Other temperatures are nearly unchecked, and the cold values can be much lower still, as Si₃N₄'s was at 100 K.", "at_300_k_w_per_m_k": 1.2, "along_x_y_and_z_at_300_k_w_per_m_k": [1.19, 1.14, 1.28], "by_temperature_w_per_m_k": {"100 K": 0.49, "150 K": 0.753, "200 K": 0.95, "250 K": 1.09, "300 K": 1.2, "400 K": 1.34, "500 K": 1.42, "600 K": 1.48}}, "dielectric_response": {"method": "Perturbation theory in r²SCAN+rVV10 by our DFT code, on a shifted 2×2×2 mesh, with the ions' part from the harmonic modes at Γ. One soft mode can dominate that part in a cell.", "known_error": "These weren't themselves checked against measurements. In 356 oxide cells both constants were a median 2% above those of a method in VASP, whose static constant erred by about 25% against measured oxides. That one was 1.6 to 1.8 times too high for five of nine films with much La or Zr, and only 0.4 to 0.6 of the four highest measured constants, those of Nb₂O₅, SrTa₂O₆, LaLuO₃ and a bismuth borate.", "electronic_dielectric_constant": 2.68, "static_dielectric_constant": 7.84, "mean_born_charges_e": {"Al": 2.79, "O": -1.75, "Si": 3.16}}, "run_times": ["r²SCAN+rVV10 relaxation, perturbation theory with a field and Allen–Feldman sums in our DFT code (96 atoms): 377 s on 16 vCPUs (AMD EPYC)."]}